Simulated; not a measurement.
{"film": "amorphous In–Zn oxide (In:Zn = 1:5)", "defect": "one H in an oxygen vacancy", "method": "Plane-wave PAW DFT in VASP 6.6.1, with the potentials In_d, Ga_d_GW, Zn, O and H, at 450 eV, in a periodic amorphous cell of about 72 metal atoms, made self-consistent at the one k-point (¼, ¼, ¼). Each run begins with a rough one in PBEsol, which in a charged cell gives a BRMIX warning, as it starts from neutral atoms. Every run is a single point at a structure that r²SCAN relaxed in our DFT code, in a cell that a learned potential had quenched. A defect's structure is a minimum from a search about one site. It needn't be the lowest there, nor its charge the stable one. The cell has one defect for about 100 O, and a uniform background cancels any charge. Its O are matched to the perfect film's by the least movement, which also names any vacant site, and a distance from the defect is from the nearest of that site and its H. r²SCAN and LAK are meta-GGAs, and HSE06 is a screened hybrid. A shift is a core electron's binding energy, as XPS sees it, less its element's mean in the perfect cell. An initial-state shift has no hole, and is that of the depth of r²SCAN's 1s level, for the metals too. A shift with the hole comes from the cost in total energy of taking an electron from one atom's O 1s, In 3d, Ga 2p or Zn 2p shell and out of the cell, while the valence electrons relax, without spin, and the atoms and the other core electrons are held. That cost less the 1s level's depth is set against its mean over eight O, or two atoms of that metal, drawn at random from the perfect cell, and the difference is added to the initial-state shift. A defect's cell is aligned with the perfect one on the levels of the half of the atoms that lie furthest from the defect. The atoms described are any hydroxyl's O, the nearest metal to any H on metal and, where electrons are trapped, the nearby metal or pair of metals whose spheres gain most s electrons in r²SCAN. Beside an H, those must also match the metals that hold the electrons in our DFT code. If that leaves no O or no metal, the most changed one is added, which is that within 4 Å whose 1s level the defect moves most, up or down. In, Ga and Zn count as bonded to O within 2.65, 2.35 and 2.5 Å, and to H within 2.45, 2.2 and 2.25, and H to O within 1.3.", "film's_making": "The film is modelled by 6 cubic, periodic and stoichiometric cells of 150 atoms, with no surface and no hydrogen of their own. A learned potential cooled each from a melt, at 30 K/ps from 1,900 to 700 K, at no pressure. Most compositions were cooled more slowly, but those like this one then tend to crystallise. 2 more of this film's cells were dropped for beginning to crystallise. r²SCAN relaxed the cells to zero pressure, though a cube keeps a shear stress of about 1 GPa, and aged them: it put a vacancy (neutral, and +2) or a proton at each O, or a hydride beside each metal atom, relaxed, undid that and relaxed again, and kept any form that was over 0.04 eV lower with no O–O or metal–metal bond. A wider search can still find lower ones. A sputtered or ALD film isn't made so, and its structure may differ.", "known_errors": "An initial-state shift can have the wrong sign beside a defect: in our first 450 or so defects, r²SCAN's hole added 0.4 to 1.0 eV at a hydroxyl, and took 0.3 to 1.0 eV from a metal with trapped electrons, 0.2 ± 0.1 from a hydride's metal and 0.1 ± 0.2 from an O beside a vacancy. Beside a charged defect that was alone, with no free carriers, the shifts would be roughly 0.2 eV higher for each positive charge and lower for each negative one, which can be 100% of them, and that isn't added. The few drawn atoms leave the zero of the shifts with a hole unsure by about 0.04 eV, or 8% of a shift of 0.5 eV. In five defects' cells, a cutoff of 600 eV or four k-points moved r²SCAN's shifts by at most 0.01 eV, or 2% of their mean size. Between gases, such shifts were within about 5% of those of PySCF with all electrons, though each metal had only two or three gases. No larger cell was tried, and no second code has repeated a film.", "lab_check": "Against hydroxyls' measured O 1s shifts in eight crystalline hydroxides and oxyhydroxides, r²SCAN's were 14% (0.16 eV) off on average, mostly too small, which passes our bar of 25%. LAK's and HSE06's were 12% off. In amorphous InGaZnO₄, ZnGa₂O₄ and ZnAl₂O₄, seven separations of O 1s from a metal's line, less the same in that metal's own oxide, were 92% (0.23 eV) off in r²SCAN, which misses that bar, though the sources themselves scatter by 0.1 to 0.3 eV. The shifts of metal–metal bonds in GaSe and InSe had the right sign and were 33% too small, but are too few for a test. No shift at a vacancy or a hydride was checked.", "series": "XPS shifts: single H atoms in oxygen vacancies in amorphous In–Zn oxide (In:Zn = 1:5)", "cell": {"name": "cell 1, site 129", "atoms_with_no_defect": "In12 Zn60 O78", "side_Å": 12.31, "film's_density_g/cm³": 5.92}, "charge": "−1", "hydrogen_is": "H on metal", "metals_about_the_vacant_site_in_the_perfect_film": "Zn4", "atoms_within_4_Å_of_the_defect_or_described_below,_by_their_numbers_in_this_cell,_xyz_in_Å": "the vacant site: 0.66 0.10 0.23; H 149: 0.00 0.00 0.00; Zn 20: -1.17 0.72 -0.87; Zn 67: 0.22 -1.55 0.85; Zn 56: 2.10 -0.93 -0.55; Zn 46: 2.44 1.22 2.02; O 117: -1.22 1.43 2.05; O 73: 2.26 0.32 -2.04; O 103: -1.51 -2.42 0.61; O 124: -2.18 -0.66 -1.88; O 79: -0.41 1.92 -2.29; O 146: 3.26 1.67 0.35; O 75: -2.78 1.70 -0.37; O 81: 2.65 -0.50 2.87; Zn 51: 2.64 -2.28 1.71; Zn 30: -1.68 2.88 0.86; O 91: 0.15 -2.24 2.76; Zn 17: 0.85 0.80 -3.31; Zn 50: -2.86 -2.06 -0.66; Zn 18: -1.11 -1.94 -2.82; Zn 43: 2.94 2.17 -1.63; O 93: 2.66 -2.68 -1.34; Zn 21: 1.10 -1.10 3.97; Zn 39: -0.31 2.01 3.57; O 125: 0.20 -3.34 -2.12; Zn 19: -1.83 -2.28 2.69; O 72: 0.31 -1.01 -3.84", "about_this_form": ["In r²SCAN this form's highest filled level lies over the conduction edge or within 0.3 eV of it, so in a larger cell the band may take its electrons.", "Its H is bonded as at charge +1, and metals nearby trap the two further electrons. Except in Ga-rich films with no In, such forms nearly always lie over their site's form at +1 in HSE06, even with the Fermi level at the conduction edge."], "atoms": [{"line": "O 1s of atom 93", "is": "the most changed O within 4 Å", "neighbours_(and_how_many_O_each_metal_has)": "Zn at 1.95 Å (4 O), Zn at 1.96 Å (4 O), Zn at 2.00 Å (2 O), Zn at 2.24 Å (5 O)", "from_the_defect_Å": 3.77, "in_the_perfect_film": "Zn at 2.01 Å (4 O), Zn at 2.10 Å (4 O), Zn at 2.12 Å (5 O), Zn at 2.12 Å (4 O), Zn at 2.13 Å (4 O)", "moved_from_there_Å": 1.55, "initial-state_shift_in_r²SCAN_eV": -0.41, "of_which_the_change_from_the_perfect_film_eV": -0.62, "shift_with_the_hole_eV": {"r²SCAN": -0.79, "LAK": -0.84, "HSE06": -0.82}}, {"line": "Zn 2p of atom 20", "is": "the nearest metal to an H on metal", "neighbours": "O at 1.95, 1.99 and 2.01 Å; H at 1.63 Å; nearest metal Zn at 2.81 Å", "from_the_defect_Å": 1.63, "in_the_perfect_film": "O at 2.00, 2.00, 2.02 and 2.05 Å; nearest metal Zn at 2.76 Å", "moved_from_there_Å": 0.25, "initial-state_shift_in_r²SCAN_eV": 0.36, "of_which_the_change_from_the_perfect_film_eV": 0.29, "shift_with_the_hole_eV": {"r²SCAN": -0.11, "LAK": -0.13, "HSE06": -0.13}}, {"line": "Zn 2p of atom 56", "is": "a metal with a share of the trapped electrons", "neighbours": "O at 1.95 and 2.00 Å; nearest metal Zn at 2.42 Å", "from_the_defect_Å": 1.94, "in_the_perfect_film": "O at 1.95, 1.97, 2.06, 2.12 and 2.38 Å; nearest metal Zn at 2.81 Å", "moved_from_there_Å": 0.55, "s_electrons_gained_in_r²SCAN": 0.12, "initial-state_shift_in_r²SCAN_eV": 1.31, "of_which_the_change_from_the_perfect_film_eV": 1.16, "shift_with_the_hole_eV": {"r²SCAN": 0.55, "LAK": 0.54, "HSE06": 0.54}}, {"line": "Zn 2p of atom 67", "is": "a metal with a share of the trapped electrons", "neighbours": "O at 1.95 and 2.03 Å; H at 1.78 Å; nearest metal Zn at 2.42 Å", "from_the_defect_Å": 1.78, "in_the_perfect_film": "O at 1.93, 1.95, 2.02 and 2.10 Å; nearest metal Zn at 2.81 Å", "moved_from_there_Å": 0.21, "s_electrons_gained_in_r²SCAN": 0.08, "initial-state_shift_in_r²SCAN_eV": 1.4, "of_which_the_change_from_the_perfect_film_eV": 1.12, "shift_with_the_hole_eV": {"r²SCAN": 0.61, "LAK": 0.56, "HSE06": 0.6}}], "other_atoms_within_4_Å": {"columns": "the atom (and its neighbours), its distance from the defect in Å, its initial-state shift in r²SCAN, and the change in that from the perfect film, in eV", "rows": ["Zn 46 (3 O, was 4 O) 2.76 1.18 0.75", "O 117 (Zn3) 2.78 -0.51 0.23", "O 73 (Zn4) 2.79 0.32 0.20", "O 103 (Zn4) 2.92 0.06 0.00", "O 124 (InZn3) 2.95 -0.13 -0.14", "O 79 (InZn3) 3.01 0.27 -0.04", "O 146 (Zn4, was Zn5) 3.04 0.67 0.08", "O 75 (InZn3) 3.28 -0.51 0.05", "O 81 (InZn3) 3.36 0.50 0.16", "Zn 51 (3 O, was 4 O) 3.43 1.03 0.75", "Zn 30 (4 O) 3.44 -0.05 0.07", "O 91 (InZn3) 3.48 0.25 0.05", "Zn 17 (4 O) 3.51 0.12 0.05", "Zn 50 (4 O) 3.59 -0.14 -0.12", "Zn 18 (4 O) 3.60 -0.14 -0.11", "Zn 43 (5 O, was 4 O) 3.60 0.84 -0.11", "Zn 21 (4 O) 3.95 0.10 -0.11", "Zn 39 (4 O) 3.96 -0.21 0.39", "O 125 (Zn4) 3.96 -0.44 -0.32", "Zn 19 (4 O) 3.98 0.22 0.03", "O 72 (InZn3) 3.99 0.09 0.15"]}, "initial-state_shifts_in_r²SCAN_of_the_cell's_77_O": {"mean_change_from_the_perfect_film_of_the_12_within_4_Å_eV": -0.02, "greatest_eV": {"here": 0.89, "at_the_same_sites_in_the_perfect_film": 1.0}, "number_over_+0.8_eV": {"here": 1, "at_the_same_sites_in_the_perfect_film": 1}}, "rough_addition_to_the_shifts_beside_the_defect_if_it_were_alone,_with_no_background_or_free_carriers,_as_a_point_charge_in_the_film's_calculated_static_permittivity_eV": -0.23, "mean_seconds_for_one_hole_on_16_vCPUs,_with_the_last_two_starting_from_r²SCAN's_orbitals": {"the start in PBEsol": 152, "r²SCAN": 229, "LAK": 375, "HSE06": 1796}, "run_times": ["r²SCAN ground state, with core levels and field gradients, in VASP, 2 runs (150 atoms): 407 to 479 s each on 16 vCPUs (AMD EPYC, Intel Xeon).", "single points with a core hole in r²SCAN, then LAK, then HSE06, in VASP, 4 runs (150 atoms): 1,874 to 3,149 s each on 16 vCPUs (AMD EPYC, Intel Xeon).", "LAK ground state, with core levels and field gradients, in VASP (150 atoms): 413 s on 16 vCPUs (Intel Xeon).", "HSE06 ground state, with core levels and field gradients, in VASP (150 atoms): 2,850 s on 16 vCPUs (AMD EPYC)."]}